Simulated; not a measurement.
{"reaction": "ScEt3 + NH3 → ScEt2(NH2) + C2H6", "what": "Exchange of Et in triethylscandium with NH3, in the gas", "ligands": {"Et": "ethyl", "NH2": "amido"}, "about": "Each species is calculated as one uncharged molecule in vacuum, in its lowest form found, whatever its form in a real solid, liquid or vapour. Molecules are chosen to fill series, and some have never been made.", "series": ["Exchange of Et in MEt3 with NH3, in the gas", "Exchange of X in ScX3 with NH3, in the gas"], "method": {"program": "The DFT code, in Gaussian basis sets, with all electrons and scalar relativity (X2C).", "structures": "Shapes, conformers and spins were searched with the learned potential OrbMol-v2. The lowest few of each spin were then relaxed in PBE0-D3(BJ), which also gave the harmonic vibrations. That used x2c-TZVPPall on C and H, and the energies' basis on other atoms.", "energies": "Single points on those structures, each with a search for lower electronic states, in x2c-TZVPPall (quadruple zeta from K on) with added diffuse functions, and with no counterpoise correction. Open shells are unrestricted, and so is a singlet where that lowers it. Each species has the spin that is lowest in ωB97M-V, which is the main method. ωB97M(2) is a double hybrid.", "CCSD(T)": "On restricted Hartree–Fock orbitals, in x2c-TZVPPall, plus MP2's change on going to x2c-QZVPPall with added diffuse functions. Hf to Hg instead have cc-pwCVTZ-PP and cc-pwCVQZ-PP, with core potentials. The valence is correlated, with any shells just under it, and the rest is frozen. It isn't extrapolated to a complete basis.", "thermal_terms": "An ideal gas at 1 bar, of rigid rotors with PBE0-D3(BJ)'s unscaled harmonic vibrations. The entropy of modes under about 100 cm⁻¹ is damped by Grimme's formula. Only one conformer counts, so entropies and free energies of floppy molecules are rough. All the methods share these terms, and the spin–orbit shift.", "charges_and_bond_orders": "Intrinsic charges and spin populations come from the DFT code's own form of intrinsic atomic orbitals, and bond orders are Wiberg–Mayer indices in similar orbitals.", "spin_orbit_coupling": "Only degenerate radicals' first-order lowering is counted, from their PBE0 orbitals, or for a free atom from the DFT code's built-in PBE atom."}, "check_against_measurements": "This reaction counts as unchecked, as the check had too few cases like it. On 30 measured exchange enthalpies (nearly all the mean, per ligand, of replacing all of a centre's halides, methyls or hydrides with HF or water), ωB97M-V is off by a mean of 5 kJ/mol (11%), and passes the marks that were set beforehand.", "check_of_the_search": "Of 139 random reactions that were searched again, with 2.5 times the effort and other random starts, 0 of 263 species and 2 of 32 saddles came out over 4 kJ/mol lower. The largest fall in a barrier was 41 kJ/mol (13%). The reaction enthalpies moved by a mean of 0.1 kJ/mol (0.04%). That leaves out 1 whose repeat hadn't ended.", "products_less_reactants": {"enthalpy_at_298_K_kJ_per_mol": {"ωB97M-V": -123.5, "PBE0-D3(BJ)": -121.3, "r²SCAN-D4": -124.1, "ωB97M(2)": -126.0, "CCSD(T)": -123.4}, "agreement": "The 5 values agree on its sign. They span 5 kJ/mol, or 4% of ωB97M-V's.", "its_parts_kJ_per_mol": {"ωB97M-V electronic energy": -125.8, "spin–orbit shift": 0.0, "PBE0-D3(BJ) zero-point energy": 5.1, "heating to 298 K": -2.8}, "PBE0-D3(BJ)_entropy_at_298_K_J_per_mol_K": -5, "ωB97M-V_Gibbs_energy_at_1_bar_kJ_per_mol": {"298 K": -122, "500 K": -122, "700 K": -123}, "D3(BJ)_dispersion's_part_of_PBE0's_value_kJ_per_mol": 5.7}, "barrier": {"path": "One step, in the reactant's spin, in which one molecule of the co-reactant binds to the centre, and passes a hydrogen to the leaving ligand's donor atom. No other mechanism was searched, and one may be faster. Any complex of the two reactants isn't calculated here. Where a Lewis acid meets a base such as NH3 or H2O, the barrier from their complex can be higher by 100 kJ/mol or more.", "search": "It's the lowest found in 32 tries with the learned potential OrbMol-v2, refined in PBE0-D3(BJ). Only the potential's own saddle, which lies close by, was followed downhill to both sides.", "check_against_measurements": "This kind of step is unchecked, as the check had no such case. A check on 9 measured activation energies (of β-hydride elimination from alkyls of B, Al and Ga, and of the decay of SiH4, Si2H6 and GeH4) missed its marks, as only 5 gave a saddle in PBE0. With ωB97M-V added for such saddles, 9 of the same cases give one, and ωB97M-V is off by a mean of 10 kJ/mol (6.3%), and most on Si2H6, whose saddle lies under its products. Its changes between like molecules are 83% off, and too few are clear for a verdict.", "notes": ["The saddle lies below the separate reactants, which first bind to each other."], "from_the_separate_reactants_to_the_saddle_without_tunnelling": {"enthalpy_at_298_K_kJ_per_mol": {"ωB97M-V": -40.8, "PBE0-D3(BJ)": -53.7, "r²SCAN-D4": -54.7, "ωB97M(2)": -44.1, "CCSD(T)": -48.2}, "agreement": "The 5 values agree on its sign. They span 14 kJ/mol, or 34% of ωB97M-V's.", "its_parts_kJ_per_mol": {"ωB97M-V electronic energy": -35.9, "spin–orbit shift": 0.0, "PBE0-D3(BJ) zero-point energy": -0.8, "heating to 298 K": -4.2}, "PBE0-D3(BJ)_entropy_at_298_K_J_per_mol_K": -154, "ωB97M-V_Gibbs_energy_at_1_bar_kJ_per_mol": {"298 K": 5, "500 K": 36, "700 K": 67}, "D3(BJ)_dispersion's_part_of_PBE0's_value_kJ_per_mol": -10.9}, "saddle_in_PBE0-D3(BJ)": {"imaginary_wavenumber_cm⁻¹": 1310, "breaking": [{"bond": "N–H", "length_Å": 1.311, "order": 0.44}, {"bond": "Sc–C", "length_Å": 2.369, "order": 0.34}], "forming": [{"bond": "C–H", "length_Å": 1.472, "order": 0.4}, {"bond": "Sc–N", "length_Å": 2.135, "order": 0.54}], "moving_hydrogen's_intrinsic_charge_e": 0.24, "centre's_intrinsic_charge_e": 1.31, "atoms_Å": "Sc 0.000 0.000 0.000; C -2.991 -0.728 0.690; C -1.980 -0.863 -0.448; H -3.971 -1.163 0.462; H -3.172 0.320 0.953; H -2.638 -1.217 1.603; H -2.384 -0.407 -1.364; H -1.838 -1.925 -0.697; C 0.545 -1.538 2.148; C 0.442 -0.012 2.132; H 1.567 -1.877 1.964; H 0.208 -2.007 3.078; H -0.076 -2.024 1.366; H 1.325 0.457 2.570; H -0.431 0.323 2.704; C -0.517 2.398 -0.402; C 0.568 1.866 -1.345; H -0.239 2.289 0.661; H -0.741 3.459 -0.529; H -1.479 1.878 -0.543; H 1.480 2.455 -1.220; H 0.243 1.975 -2.382; N 1.575 -0.700 -1.261; H 1.220 0.550 -1.442; H 2.547 -0.771 -0.993; H 1.437 -1.237 -2.106"}}, "rates": {"method": "Transition-state theory for this one path, with no tunnelling or recrossing, for a free precursor molecule in 100 Pa of the co-reactant. It's capped where the step or its reverse would outrun the collisions of hard spheres 5 Å across. Where the two bind by over about 90 kJ/mol, most of the precursor can be held as their complex, and reacts more slowly than this. It's the forward rate alone, in the high-pressure limit, so a small molecule at a reactor's pressure can be far slower, and a surface far faster. The rates aren't checked against measurements, and an error of 10 kJ/mol changes one 8-fold at 300 °C. The methods share their entropies, whose error can be tenfold too, and isn't in the spread.", "200 °C": {"log10_of_the_rate_per_s": {"ωB97M-V": 6.5, "PBE0-D3(BJ)": 7.0, "r²SCAN-D4": 7.0, "ωB97M(2)": 6.8, "CCSD(T)": 7.0}, "spread_across_methods_in_powers_of_ten": 0.5, "at the cap that the reactants' meeting sets": ["PBE0-D3(BJ)", "r²SCAN-D4", "CCSD(T)"], "in_ωB97M-V": {"set_by": "the saddle", "ΔH_kJ_per_mol": -40, "log10_of_the_prefactor_of_exp(−ΔH/RT)_per_s": 2.0}}, "300 °C": {"log10_of_the_rate_per_s": {"ωB97M-V": 5.8, "PBE0-D3(BJ)": 6.9, "r²SCAN-D4": 6.9, "ωB97M(2)": 6.0, "CCSD(T)": 6.4}, "spread_across_methods_in_powers_of_ten": 1.2, "at the cap that the reactants' meeting sets": ["r²SCAN-D4"], "in_ωB97M-V": {"set_by": "the saddle", "ΔH_kJ_per_mol": -39, "log10_of_the_prefactor_of_exp(−ΔH/RT)_per_s": 2.2}}, "400 °C": {"log10_of_the_rate_per_s": {"ωB97M-V": 5.3, "PBE0-D3(BJ)": 6.3, "r²SCAN-D4": 6.4, "ωB97M(2)": 5.5, "CCSD(T)": 5.9}, "spread_across_methods_in_powers_of_ten": 1.1, "in_ωB97M-V": {"set_by": "the saddle", "ΔH_kJ_per_mol": -39, "log10_of_the_prefactor_of_exp(−ΔH/RT)_per_s": 2.3}}}, "species": [{"species": "ScEt3", "name": "triethylscandium", "formula": "C6H15Sc", "spin": "singlet", "starts_relaxed": {"by the learned potential": 36, "by DFT, until clearly higher": 1}, "in_PBE0-D3(BJ)": {"bonds_to_the_centre": [{"ligand": "Et", "count": 3, "distances_Å": {"Sc–C": 2.175}, "bond_order": 0.72, "relaxed_force_constant_N_per_m": 165, "ligand's_intrinsic_charge_e": -0.43}], "angles_degrees": {"C–Sc–C": [117, 118, 124]}, "centre's_charge_e": {"intrinsic": 1.3, "Bader": 1.83}, "dipole_moment_D": 0.8, "highest_filled_level_eV": -5.91, "orbital_gap_eV": 5.25, "zero_point_energy_kJ_per_mol": 492.4, "entropy_at_298_K_J_per_mol_K": 465, "strongest_harmonic_infrared_bands_[cm⁻¹,km/mol]": [[555, 122], [565, 108], [2716, 109], [2726, 80], [3051, 101]], "atoms_Å": "Sc 0.000 0.000 0.000; C -2.494 -0.423 -0.336; C -1.440 -1.427 -0.787; H -3.383 -0.856 0.128; H -2.827 0.232 -1.144; H -2.145 0.282 0.472; H -1.514 -1.641 -1.854; H -1.519 -2.364 -0.231; C 1.665 -1.309 1.407; C 0.685 -0.322 2.040; H 2.638 -0.856 1.208; H 1.834 -2.227 1.974; H 1.325 -1.720 0.416; H 1.203 0.434 2.629; H -0.036 -0.836 2.681; C -0.018 2.505 -0.512; C 0.964 1.549 -1.180; H -0.429 2.124 0.465; H 0.397 3.469 -0.210; H -0.896 2.703 -1.132; H 1.992 1.753 -0.866; H 0.911 1.599 -2.267"}}, {"species": "NH3", "name": "ammonia", "formula": "H3N", "smiles": "N", "spin": "singlet"}, {"species": "ScEt2(NH2)", "name": "amidodiethylscandium", "formula": "C4H12NSc", "spin": "singlet", "starts_relaxed": {"by the learned potential": 32, "by DFT, until clearly higher": 2}, "in_PBE0-D3(BJ)": {"bonds_to_the_centre": [{"ligand": "Et", "count": 2, "distances_Å": {"Sc–C": 2.173}, "bond_order": 0.73, "relaxed_force_constant_N_per_m": 169, "ligand's_intrinsic_charge_e": -0.43}, {"ligand": "NH2", "count": 1, "distances_Å": {"Sc–N": 1.994}, "bond_order": 0.97, "relaxed_force_constant_N_per_m": 260, "ligand's_intrinsic_charge_e": -0.45}], "angles_degrees": {"C–Sc–C": [122], "C–Sc–N": [118]}, "centre's_charge_e": {"intrinsic": 1.31, "Bader": 1.89}, "dipole_moment_D": 1.37, "highest_filled_level_eV": -5.95, "orbital_gap_eV": 5.19, "zero_point_energy_kJ_per_mol": 392.0, "entropy_at_298_K_J_per_mol_K": 424, "strongest_harmonic_infrared_bands_[cm⁻¹,km/mol]": [[491, 151], [551, 147], [644, 196], [2703, 222], [3056, 66]], "atoms_Å": "Sc 0.000 0.000 0.000; C 0.644 -1.042 -2.254; C 0.888 -1.753 -0.928; H 0.457 0.067 -2.160; H -0.236 -1.419 -2.780; H 1.483 -1.061 -2.953; H 0.402 -2.727 -0.892; H 1.955 -1.881 -0.730; C -2.358 0.767 -0.657; C -2.071 0.045 0.655; H -1.446 1.213 -1.150; H -3.008 1.642 -0.574; H -2.781 0.109 -1.418; H -2.660 -0.866 0.756; H -2.261 0.687 1.518; N 1.203 1.490 0.554; H 0.942 2.312 1.085; H 2.204 1.543 0.410"}}, {"species": "C2H6", "name": "ethane", "formula": "C2H6", "smiles": "CC", "spin": "singlet"}], "run_times": ["search over shapes, conformers and spins, with the learned potential OrbMol-v2, 4 runs (4 to 22 atoms): 11 to 183 s each on 4 vCPUs (AMD EPYC, Intel Xeon).", "PBE0-D3(BJ) relaxations and vibrations, in the DFT code, 2 runs (18 to 22 atoms): 188 to 195 s each on 8 vCPUs (AMD EPYC).", "single points in four functionals, with PBE0's charges and bond orders, in the DFT code, 3 runs (18 to 26 atoms): 94 to 228 s each on 8 vCPUs (AMD EPYC).", "PBE0-D3(BJ) relaxations and vibrations, in the DFT code, 2 runs (4 to 8 atoms): 7 to 12 s each on 4 vCPUs (AMD EPYC).", "single points in four functionals, with PBE0's charges and bond orders, in the DFT code, 2 runs (4 to 8 atoms): 15 to 19 s each on 4 vCPUs (AMD EPYC).", "CCSD(T) in a triple-zeta basis, and MP2 in a quadruple-zeta one, in the DFT code, 2 runs (22 to 26 atoms): 313 to 745 s each on 32 vCPUs (AMD EPYC).", "CCSD(T) in a triple-zeta basis, and MP2 in a quadruple-zeta one, in the DFT code, 2 runs (4 to 8 atoms): 3 to 8 s each on 4 vCPUs (AMD EPYC).", "CCSD(T) in a triple-zeta basis, and MP2 in a quadruple-zeta one, in the DFT code (18 atoms): 220 s on 16 vCPUs (AMD EPYC).", "search for the saddle point, with the learned potential OrbMol-v2 (26 atoms): 851 s on 4 vCPUs (AMD EPYC).", "PBE0-D3(BJ) saddle search and vibrations, in the DFT code (26 atoms): 291 s on 8 vCPUs (AMD EPYC)."]}